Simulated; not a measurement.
{"formula": "KTlNpCl6", "space_group": "P-31c", "property": "magnetic ground state among collinear orders", "method": {"name": "r²SCAN+rVV10", "program": "dft", "known_error": "On compounds of Ce, Yb and the actinides in our tests, it told rightly whether a magnet has a net moment or is an antiferromagnet in 29 of 41, and gave moments to 30 of 43 that have no magnetic order."}, "notes": ["The moments are spins alone, and a site's is that within a sphere whose radius is about 0.4 of its atom's shortest bond.", "The values with spin–orbit coupling rest on a further run, with no atom moved and the spins started along c. All the others leave it out. A small change in an actinide's spin doesn't show that the coupling matters little.", "A partly filled 5f shell has several states in r²SCAN, and a calculation can end in one that is up to 0.1 eV per atom above the lowest, with another gap and another ranking of the magnetic orders.", "The moments on neptunium are the spins alone, without the orbital moment, which opposes the spin and is usually as large or larger. The real moments on neptunium, and their order, may be quite different, or they may vanish.", "r²SCAN puts the filled 5f levels of neptunium too high and the empty ones too low, so the real gap may be much wider than r²SCAN's, as it was by 1.5 to 2 eV in our tests of three dioxides.", "With spin–orbit coupling a gap in r²SCAN+rVV10 is usually too narrow, so it needn't be nearer the real one than the gap without."], "caution": "Some of these results are doubtful; see the notes after them.", "structure": {"cell": {"a": 7.641, "c": 11.862}, "sites": [["K", "2c", "1/3", "2/3", 0.25], ["Tl", "2b", 0, 0, 0], ["Np", "2d", "2/3", "1/3", 0.25], ["Cl", "12i", 0.049, 0.3871, 0.6255]], "relaxed_in": "r²SCAN+rVV10", "starting_structure": "a calculated one from the Alexandria database"}, "values": {"magnetic_order": "ferromagnetic", "kind_of_order_is_decided_in_this_method": false, "net_moment_μB_per_formula_unit": 3.0, "magnetisation_T": 0.12, "site_moments_μB": {"Np": 2.86}, "with_spin_orbit": {"sizes_of_spin_moments_μB": {"Np": 2.72}, "net_spin_moment_μB_per_formula_unit": 2.87}, "without_it_on_the_same_k_points": {"sizes_of_spin_moments_μB": {"Np": 2.86}, "net_spin_moment_μB_per_formula_unit": 3.0}, "list_of_orders": [{"order": "parallel spins", "energy_meV_per_magnetic_atom": 0}, {"order": "spins opposed in 2/3 of the Np–Np pairs at 7.39 Å", "energy_meV_per_magnetic_atom": 0.1}, {"order": "spins opposed in 1/3 of the Np–Np pairs at 7.39 Å", "energy_meV_per_magnetic_atom": 0.1}, {"order": "spins opposed in half of the Np–Np pairs at 7.39 Å", "energy_meV_per_magnetic_atom": 0.2}, {"order": "spins opposed in all of the Np–Np pairs at 7.39 Å", "energy_meV_per_magnetic_atom": 0.2}]}, "ground_state": {"method": "r²SCAN+rVV10", "program": "dft", "energy_above_hull_meV_per_atom": 38}, "notes_on_the_results": {"notes": ["By their coarse meshes of k-points, the list's energies can be several meV off.", "The magnetic order is undecided, since the lowest states are too close to rank with confidence. One of them has opposed spins and no net moment, and the values are for another. The spins lie 7.4 Å or more apart and hardly couple, so they would be paramagnetic at all but the lowest temperatures.", "This is the lowest state found from six collinear starts. The list's distances and energies, per Np, are from rougher runs with fewer k-points, on the structure relaxed from parallel spins. The gap depends on the order: in r²SCAN+rVV10 and on the same k-points, another state, with opposed spins and no net moment, has a gap that is 0.07 eV wider. The list leaves out the state without moments, which lies at +2518."]}}